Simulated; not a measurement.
{"material": "amorphous Hf₇₇Al₁₅Zr₈ oxide", "nominal_atomic_percent": {"Al": 5.13, "Hf": 26.32, "O": 65.81, "Zr": 2.74}, "how_its_cells_were_made": "The learned potential PET-MAD-S 1.6 cooled 6 melts of about 99 atoms (starting temperature 3900 to 4500 K) at 87 to 99 K/ps, with its pressure corrected to DFT's, to 45% of their starting temperature, and then to 300 K in a few ps. VASP, in r²SCAN+rVV10 without spin, then relaxed each glass's atoms and volume at 0 K. Springs kept the hot anions from pairing. So fast a quench leaves more disorder than a real glass has, and the composition may really crystallise or unmix.", "cell": "Number 6 of 6. One cell's values scatter about the glass's.", "atoms_in_the_cell": {"Al": 4, "Hf": 26, "O": 64, "Zr": 3}, "structure": {"method": "A learned potential's quench, last relaxed in r²SCAN+rVV10 by our DFT code.", "cubic_cell_side_angstrom": 10.456, "positions_angstrom": {"Al": [[3.29, 2.8, 5.42], [9.11, 2.82, 4.82], [6.37, 4.18, 9.93], [8.34, 9.43, 0.94]], "Hf": [[0.59, 2.62, 1.4], [5.96, 9.21, 3.64], [4.76, 3.35, 1.91], [2.92, 8.06, 4.94], [5.58, 5.53, 4.26], [6.06, 9.46, 9.12], [5.46, 6.84, 7.23], [2.19, 5.38, 2.23], [5.92, 2.11, 5.04], [8.84, 7.96, 4.96], [0.82, 2.59, 7.99], [6.78, 6.89, 1.35], [1.95, 7.62, 8.02], [3.17, 0.5, 3.11], [0.44, 0.52, 4.58], [3.45, 1.8, 9.89], [0.78, 5.06, 5.74], [8.26, 4.74, 7.13], [1.14, 9.9, 10.08], [7.71, 1.8, 2.33], [9.21, 5.24, 2.94], [8.35, 0.74, 6.71], [8.33, 1.84, 9.79], [8.87, 7.9, 8.2], [3.67, 0.07, 7.01], [3.65, 8.11, 1.14]], "O": [[4.81, 3.97, 5.35], [2.57, 7.33, 2.99], [1.53, 1.35, 0.13], [7.94, 8.4, 10.04], [3.58, 6.45, 7.9], [4.1, 4.91, 2.98], [1.39, 5.9, 9.02], [7.59, 3.52, 8.73], [4.74, 3.39, 10.12], [10.29, 3.41, 9.9], [3.41, 6.14, 0.59], [10.14, 6.84, 3.73], [7.33, 0.37, 0.63], [4.68, 0.51, 8.99], [4.42, 9.57, 2.32], [4.02, 2.23, 3.77], [7.71, 2.82, 6.02], [1.17, 1.4, 2.94], [6.31, 0.74, 3.35], [2.01, 3.59, 6.36], [0.91, 6.86, 1.11], [2.26, 9.09, 6.61], [10.24, 1.89, 6.03], [8.77, 5.98, 8.85], [6.62, 0.41, 5.91], [7.45, 0.44, 8.51], [7.4, 5.93, 3.34], [2.6, 3.61, 1.28], [4.01, 1.47, 1.36], [9.4, 1.51, 1.07], [2.1, 9.54, 1.42], [5.32, 7.29, 2.74], [6.94, 8.07, 7.81], [1.78, 9.48, 3.93], [9.3, 4.58, 5.07], [4.44, 1.83, 6.44], [6.73, 5.63, 6.16], [0.29, 4.61, 1.61], [4.24, 9.7, 4.85], [4.5, 6.87, 5.36], [7.57, 8.66, 2.32], [2.7, 8.65, 9.65], [10.09, 9.38, 0.94], [5.62, 5.41, 8.77], [5.42, 8.15, 0.13], [9.2, 3.19, 2.99], [9.81, 1.22, 8.48], [1.39, 4.65, 3.93], [10.21, 4.2, 7.38], [9.15, 9.36, 6.48], [9.82, 9.34, 3.85], [7.07, 2.89, 0.69], [5.99, 5.12, 0.97], [2.5, 3.36, 8.92], [6.42, 3.27, 3.28], [2.32, 1.12, 5.27], [9.3, 6.72, 6.52], [6.92, 8.15, 5.0], [2.18, 0.81, 8.27], [8.83, 1.16, 4.21], [4.72, 8.85, 7.63], [1.67, 6.8, 6.03], [8.68, 6.04, 1.11], [0.24, 8.58, 8.75]], "Zr": [[0.64, 8.36, 2.48], [10.25, 5.49, 10.22], [3.52, 5.07, 9.37]]}}, "density": {"method": "The volume that VASP's r²SCAN+rVV10 gave after the learned potential's quench.", "known_error": "It was 4% from the measured density (root mean square) in 45 oxide glasses and dense films.", "g_per_cm3": 8.78}, "thermal_conductivity": {"method": "Calculated by the harmonic theory of Allen and Feldman, in r²SCAN+rVV10 without spin, by our plane-wave PAW DFT code. That relaxed the cell's atoms again at its volume, to 0.003 eV/Å, and found its force constants by perturbation theory, at 500 eV and Γ. They were interpolated to 4×4×4 wavevectors, with the long-ranged forces of the Born charges. A mode's diffusivity sums its couplings to the others by the heat flux, and we gave that sum's delta function a Gaussian's standard deviation of 1.2 meV, which is four spacings of the lower half of the modes. The modes have Bose–Einstein statistics, and the structure is frozen at every temperature. Anharmonicity, the long free paths of sound waves, any electrons' heat and a film's interfaces are left out.", "known_error": "It usually reads low, and it failed its check on films. For about 55 bulk oxide glasses at room temperature, it gave a median 0.8 of the measured value, and 0.65 to 1.1 for eight in ten. About a quarter of those were measured as diffusivities, which we multiplied by our own heat capacities. For 19 oxide and nitride films the median was 0.8 too, but that range was 0.5 to 1.6, and it predicted the changes between one laboratory's films no better than assuming none. In–Zn and In–Ga–Zn oxides read 0.45 to 0.75, and no oxide of Hf or Zr could be checked. Other temperatures are nearly unchecked, and the cold values can be much lower still, as Si₃N₄'s was at 100 K.", "at_300_k_w_per_m_k": 0.911, "along_x_y_and_z_at_300_k_w_per_m_k": [0.906, 0.904, 0.924], "by_temperature_w_per_m_k": {"100 K": 0.431, "150 K": 0.604, "200 K": 0.738, "250 K": 0.839, "300 K": 0.911, "400 K": 1.0, "500 K": 1.06, "600 K": 1.09}}, "dielectric_response": {"method": "Perturbation theory in r²SCAN+rVV10 by our DFT code, on a shifted 2×2×2 mesh, with the ions' part from the harmonic modes at Γ. One soft mode can dominate that part in a cell.", "known_error": "These weren't themselves checked against measurements. In 356 oxide cells both constants were a median 2% above those of a method in VASP, whose static constant erred by about 25% against measured oxides. That one was 1.6 to 1.8 times too high for five of nine films with much La or Zr, and only 0.4 to 0.6 of the four highest measured constants, those of Nb₂O₅, SrTa₂O₆, LaLuO₃ and a bismuth borate.", "electronic_dielectric_constant": 4.39, "static_dielectric_constant": 20.4, "mean_born_charges_e": {"Al": 2.95, "Hf": 5.03, "O": -2.46, "Zr": 4.95}}, "run_times": ["r²SCAN+rVV10 relaxation, perturbation theory with a field and Allen–Feldman sums in our DFT code (97 atoms): 764 s on 16 vCPUs (AMD EPYC)."]}